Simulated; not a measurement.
{"formula": "Ag2Zn2Sn", "space_group": "P4/mbm", "property": "relaxed structure and formation energy", "method": {"name": "r²SCAN", "program": "dft", "known_error": "On alloys and other crystals with few anions or none in our tests, it missed measured formation enthalpies by 0.05 eV per atom and volumes by 1.5% on average. Its competing phases and elements may have used any of our builds. Put on one zero, their energies agreed within 0.13 meV per atom in nine of ten, but about one magnetic run in fifty ended in another state."}, "notes": ["A learned potential took the relaxation's first steps, and DFT finished it. No distortion of lower symmetry was looked for, except any that an order of spins or orbitals brings, so the crystal may be unstable against one.", "The values with spin–orbit coupling rest on a further run, with no atom moved. All the others leave it out.", "The hull is built from a list of measured and predicted phases of these elements, in the same method. Most of those were relaxed by a learned potential and then loosely by DFT, which in a few left the potential's cell as it was.", "In our tests the cohesive energies of 22 transition metals missed by 0.4 eV per atom on average, and a compound carries its elements' errors in proportion.", "The states at the Fermi level are averaged over about 0.1 eV.", "The formation energy is relative to fcc Ag, hcp Zn and grey Sn.", "Our list of phases has no other structure of this formula, so none was compared.", "r²SCAN puts grey tin, the reference for Sn, about 0.1 eV per atom too far below white tin, the metal (against the real difference in Mehl et al., arXiv:2010.07168). So a metal's formation energy can be about 0.1 eV too high for each Sn atom, as our fit to measured intermetallics also finds, with a wide scatter. That changes its energy above the hull only where elemental Sn is a competing phase."], "values": {"formation_energy_eV_per_atom": 0.099, "energy_above_hull_meV_per_atom": 138, "cohesive_energy_eV_per_atom": 2.29, "band_gap_eV": 0.0, "states_at_fermi_level_per_eV_per_atom": 0.32, "unenhanced_sommerfeld_coefficient_mJ_per_K2_per_mol_of_atoms": 0.75, "density_g_per_cm3": 8.49, "volume_Å3_per_atom": 18.19, "magnetic_order": "none", "formation_energy_with_spin_orbit_eV_per_atom": 0.1, "band_gap_with_spin_orbit_eV": 0.0, "states_at_fermi_level_with_spin_orbit_per_eV_per_atom": 0.32, "dimensions_of_bonding": 3, "is_polar": false, "nearest_neighbours_Å": {"Zn–Zn": 2.67, "Ag–Zn": 2.72, "Sn–Sn": 2.91}, "neighbours": {"Ag": "6 Zn (2 at 2.72 and 4 at 2.78 Å), 2 Ag at 2.91 Å and 4 Sn at 3.26 Å", "Zn": "3 Zn (1 at 2.67 and 2 at 2.91 Å), 6 Ag (2 at 2.72 and 4 at 2.78 Å) and 2 Sn at 3.15 Å", "Sn": "2 Sn at 2.91 Å, 4 Zn at 3.15 Å and 8 Ag at 3.26 Å"}, "lowest_mixture_of_other_formulas": [{"formula": "Ag6Zn7", "space_group": "R-3m", "share_of_atoms": 0.65, "formation_energy_eV_per_atom": -0.052, "structure_is_from": "Alexandria"}, {"formula": "Sn", "share_of_atoms": 0.2}, {"formula": "Ag2Zn", "space_group": "P-62m", "share_of_atoms": 0.15, "formation_energy_eV_per_atom": -0.038, "structure_is_from": "Alexandria"}], "energy_above_that_mixture_meV_per_atom": 138}, "structure": {"cell": {"a": 7.904, "c": 2.911}, "sites": [["Ag", "4g", 0.1753, 0.6753, 0], ["Zn", "4h", 0.3807, 0.8807, 0.5], ["Sn", "2b", 0, 0, 0.5]], "relaxed_in": "r²SCAN", "before_relaxation": {"source": "a calculated one from the Alexandria database", "space_group": "P4/mbm", "cell": {"a": 7.912, "c": 3.008}, "sites": [["Ag", "4g", 0.1759, 0.6759, 0], ["Zn", "4h", 0.3806, 0.8806, 0.5], ["Sn", "2b", 0, 0, 0.5]]}}, "notes_on_the_results": {"notes": ["No lower state came from starting with parallel spins."]}, "run_times": {"relaxation_and_ground_state": ["The learned potential PET-MAD, first guess at the structure, which DFT may not use (10 atoms): 14 s on 4 vCPUs (AMD EPYC).", "r²SCAN single point, 5 runs (10 atoms): from 6 s (192 k-points, light settings) to 22 s (500 k-points) on 4 vCPUs (Intel Xeon), summing to 75 s.", "r²SCAN relaxation (10 atoms, 224 k-points, 5 steps): 8 s on 16 vCPUs (Intel Xeon).", "r²SCAN single point with band energies (10 atoms, 252 k-points, bands at 140 k-points): 6 s on 16 vCPUs (AMD EPYC).", "r²SCAN single point with density of states (10 atoms, 108 k-points, 864-point k-mesh for the density of states): 24 s on 4 vCPUs (Intel Xeon).", "r²SCAN+SOC single point with density of states (10 atoms, 108 k-points, 864-point k-mesh for the density of states): 15 s on 16 vCPUs (AMD EPYC).", "Together these used 15 vCPU-minutes."]}}